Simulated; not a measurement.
{"film": "amorphous InGaZnO₄", "defect": "one added H", "method": "Plane-wave PAW DFT in VASP 6.6.1, with the potentials In_d, Ga_d_GW, Zn, O and H, at 450 eV, in a periodic amorphous cell of about 72 metal atoms, made self-consistent at the one k-point (¼, ¼, ¼). Each run begins with a rough one in PBEsol, which in a charged cell gives a BRMIX warning, as it starts from neutral atoms. Every run is a single point at a structure that r²SCAN relaxed in our DFT code, in a cell that a learned potential had quenched. A defect's structure is a minimum from a search about one site. It needn't be the lowest there, nor its charge the stable one. The cell has one defect for about 100 O, and a uniform background cancels any charge. Its O are matched to the perfect film's by the least movement, which also names any vacant site, and a distance from the defect is from the nearest of that site and its H. r²SCAN and LAK are meta-GGAs, and HSE06 is a screened hybrid. A shift is a core electron's binding energy, as XPS sees it, less its element's mean in the perfect cell. An initial-state shift has no hole, and is that of the depth of r²SCAN's 1s level, for the metals too. A shift with the hole comes from the cost in total energy of taking an electron from one atom's O 1s, In 3d, Ga 2p or Zn 2p shell and out of the cell, while the valence electrons relax, without spin, and the atoms and the other core electrons are held. That cost less the 1s level's depth is set against its mean over eight O, or two atoms of that metal, drawn at random from the perfect cell, and the difference is added to the initial-state shift. A defect's cell is aligned with the perfect one on the levels of the half of the atoms that lie furthest from the defect. The atoms described are any hydroxyl's O, the nearest metal to any H on metal and, where electrons are trapped, the nearby metal or pair of metals whose spheres gain most s electrons in r²SCAN. Beside an H, those must also match the metals that hold the electrons in our DFT code. If that leaves no O or no metal, the most changed one is added, which is that within 4 Å whose 1s level the defect moves most, up or down. In, Ga and Zn count as bonded to O within 2.65, 2.35 and 2.5 Å, and to H within 2.45, 2.2 and 2.25, and H to O within 1.3.", "film's_making": "The film is modelled by 8 cubic, periodic and stoichiometric cells of 168 atoms, with no surface and no hydrogen of their own. A learned potential cooled each from a melt, at 10 K/ps from 1,900 to 700 K, at no pressure. r²SCAN relaxed the cells to zero pressure, though a cube keeps a shear stress of about 1 GPa, and aged them: it put a vacancy (neutral, and +2) or a proton at each O, or a hydride beside each metal atom, relaxed, undid that and relaxed again, and kept any form that was over 0.04 eV lower with no O–O or metal–metal bond. A wider search can still find lower ones. A sputtered or ALD film isn't made so, and its structure may differ.", "known_errors": "An initial-state shift can have the wrong sign beside a defect: in our first 450 or so defects, r²SCAN's hole added 0.4 to 1.0 eV at a hydroxyl, and took 0.3 to 1.0 eV from a metal with trapped electrons, 0.2 ± 0.1 from a hydride's metal and 0.1 ± 0.2 from an O beside a vacancy. Beside a charged defect that was alone, with no free carriers, the shifts would be roughly 0.2 eV higher for each positive charge and lower for each negative one, which can be 100% of them, and that isn't added. The few drawn atoms leave the zero of the shifts with a hole unsure by about 0.04 eV, or 8% of a shift of 0.5 eV. In five defects' cells, a cutoff of 600 eV or four k-points moved r²SCAN's shifts by at most 0.01 eV, or 2% of their mean size. Between gases, such shifts were within about 5% of those of PySCF with all electrons, though each metal had only two or three gases. No larger cell was tried, and no second code has repeated a film.", "lab_check": "Against hydroxyls' measured O 1s shifts in eight crystalline hydroxides and oxyhydroxides, r²SCAN's were 14% (0.16 eV) off on average, mostly too small, which passes our bar of 25%. LAK's and HSE06's were 12% off. In amorphous InGaZnO₄, ZnGa₂O₄ and ZnAl₂O₄, seven separations of O 1s from a metal's line, less the same in that metal's own oxide, were 92% (0.23 eV) off in r²SCAN, which misses that bar, though the sources themselves scatter by 0.1 to 0.3 eV. The shifts of metal–metal bonds in GaSe and InSe had the right sign and were 33% too small, but are too few for a test. No shift at a vacancy or a hydride was checked.", "series": "XPS shifts: added H atoms in amorphous InGaZnO₄", "cell": {"name": "cell 3, site 110", "atoms_with_no_defect": "In24 Ga24 Zn24 O96", "side_Å": 12.92, "film's_density_g/cm³": 5.84}, "charge": "−1", "hydrogen_is": "H on metal", "atoms_within_4_Å_of_the_defect_or_described_below,_by_their_numbers_in_this_cell,_xyz_in_Å": "H 168: 0.00 0.00 0.00; Ga 42: 0.55 0.12 1.45; O 128: -0.51 1.98 -1.80; O 87: -0.80 0.68 2.60; O 118: -0.88 -2.68 -0.04; O 135: 2.36 0.49 1.50; Zn 62: -2.03 1.96 -0.55; O 131: 0.70 -1.49 2.57; O 130: 1.78 -2.56 0.04; Ga 43: 0.23 -2.85 1.40; In 12: 0.47 -2.72 -1.62; O 110: -3.18 0.57 0.22; Ga 33: 1.00 2.86 -1.24; O 161: 1.12 3.18 0.54; O 114: 2.14 -0.98 -2.62; O 147: 2.67 2.05 -1.33; Ga 46: 3.08 0.53 -2.26; O 103: -1.96 3.29 0.83; Zn 67: 2.64 2.45 1.58", "about_this_form": ["This form came from a search for H on metal, which usually isn't the lowest at this charge: in r²SCAN a hydroxyl beside a metal–metal bond is often lower."], "atoms": [{"line": "O 1s of atom 87", "is": "the most changed O within 4 Å", "neighbours_(and_how_many_O_each_metal_has)": "Ga at 1.86 Å (3 O), In at 2.10 Å (6 O), In at 2.25 Å (6 O)", "from_the_defect_Å": 2.81, "in_the_perfect_film": "Ga at 1.81 Å (4 O), In at 2.13 Å (6 O), In at 2.29 Å (6 O)", "moved_from_there_Å": 0.07, "initial-state_shift_in_r²SCAN_eV": -0.5, "of_which_the_change_from_the_perfect_film_eV": -0.57, "shift_with_the_hole_eV": {"r²SCAN": -0.62, "LAK": -0.6, "HSE06": -0.64}}, {"line": "Ga 2p of atom 42", "is": "the nearest metal to an H on metal", "neighbours": "O at 1.85, 1.86 and 1.97 Å; H at 1.55 Å; nearest metal Ga at 2.99 Å", "from_the_defect_Å": 1.55, "in_the_perfect_film": "O at 1.80, 1.81, 1.91 and 1.92 Å; nearest metal In at 2.84 Å", "moved_from_there_Å": 0.97, "initial-state_shift_in_r²SCAN_eV": -0.06, "of_which_the_change_from_the_perfect_film_eV": -0.3, "shift_with_the_hole_eV": {"r²SCAN": -0.19, "LAK": -0.2, "HSE06": -0.22}}], "other_atoms_within_4_Å": {"columns": "the atom (and its neighbours), its distance from the defect in Å, its initial-state shift in r²SCAN, and the change in that from the perfect film, in eV", "rows": ["O 128 (GaZn2) 2.72 0.18 -0.06", "O 118 (In2Ga) 2.82 -0.61 -0.12", "O 135 (In2GaZn, was InGaZn) 2.84 -0.35 -0.20", "Zn 62 (4 O) 2.87 -0.34 0.07", "O 131 (In2Ga2) 3.05 0.33 -0.27", "O 130 (InGa2) 3.11 -0.63 -0.06", "Ga 43 (5 O) 3.18 -0.32 -0.07", "In 12 (6 O) 3.20 0.07 -0.09", "O 110 (In2Zn) 3.24 -0.06 0.07", "Ga 33 (4 O) 3.28 0.05 0.08", "O 161 (InGaZn) 3.41 0.17 0.10", "O 114 (InGaZn2) 3.53 0.36 -0.12", "O 147 (InGa2) 3.62 0.30 0.01", "Ga 46 (4 O) 3.86 0.41 -0.06", "O 103 (InGaZn) 3.92 -0.48 0.01", "Zn 67 (4 O) 3.93 -0.16 -0.04"]}, "initial-state_shifts_in_r²SCAN_of_the_cell's_96_O": {"mean_change_from_the_perfect_film_of_the_11_within_4_Å_eV": -0.11, "greatest_eV": {"here": 0.88, "at_the_same_sites_in_the_perfect_film": 1.0}, "number_over_+0.8_eV": {"here": 1, "at_the_same_sites_in_the_perfect_film": 2}}, "rough_addition_to_the_shifts_beside_the_defect_if_it_were_alone,_with_no_background_or_free_carriers,_as_a_point_charge_in_the_film's_calculated_static_permittivity_eV": -0.2, "mean_seconds_for_one_hole_on_16_vCPUs,_with_the_last_two_starting_from_r²SCAN's_orbitals": {"the start in PBEsol": 242, "r²SCAN": 379, "LAK": 405, "HSE06": 2327}, "run_times": ["r²SCAN ground state, with core levels and field gradients, in VASP, 2 runs (168 to 169 atoms): 440 to 558 s each on 16 vCPUs (AMD EPYC, Intel Xeon).", "single points with a core hole in r²SCAN, then LAK, then HSE06, in VASP, 2 runs (169 atoms): 2,997 to 3,714 s each on 16 vCPUs (AMD EPYC).", "LAK ground state, with core levels and field gradients, in VASP (169 atoms): 1,178 s on 16 vCPUs (AMD EPYC).", "HSE06 ground state, with core levels and field gradients, in VASP (169 atoms): 4,896 s on 16 vCPUs (AMD EPYC)."]}